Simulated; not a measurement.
{"formula": "LaPdSn4", "space_group": "Cmcm", "property": "plasma frequency and Fermi velocity", "method": {"name": "r²SCAN", "program": "The DFT code and BoltzTraP2 26.3.1", "known_error": "In our tests on 28 metals, its plasma frequencies missed the measured ones by 13% in the median and were mostly too high, most of all in the magnets Fe and FeSn, at 1.7 and 2.6 times the measured."}, "notes": ["BoltzTraP2 interpolated the bands from 2099 irreducible k-points. The sums over the Fermi surface are at 300 K, without spin–orbit coupling. The plasma frequency is Drude's, unscreened. All electrons are taken to have one mean free path λ, which isn't calculated. Correlations that make electrons heavier are left out."], "caution": "The crystal's structure or ground state is in some doubt; see the notes after the results.", "values": {"plasma_frequency_eV": 4.42, "rms_fermi_velocity_1e5_m_per_s": 6.46, "resistivity_times_mean_free_path_1e-16_ohm_m2": 17.3, "lowest_plasma_frequency_eV": 2.68, "highest_plasma_frequency_eV": 5.17, "resistivity_times_mean_free_path_along_best_axis_1e-16_ohm_m2": 13.3, "resistivity_times_mean_free_path_along_worst_axis_1e-16_ohm_m2": 41.6}, "structure": {"cell": {"a": 4.414, "b": 21.344, "c": 6.566}, "sites": [["La", "4c", 0, 0.4021, 0.25], ["Pd", "4c", 0, 0.6937, 0.25], ["Sn", "4a", 0, 0, 0], ["Sn", "4c", 0, 0.5688, 0.25], ["Sn", "8f", 0, 0.1968, -0.0023]], "relaxed_in": "r²SCAN", "starting_structure": "a calculated one from the Alexandria database"}, "ground_state": {"method": "r²SCAN", "program": "dft", "energy_above_hull_meV_per_atom": 63, "magnetic_order": "none"}, "notes_on_the_results": {"notes": ["The plasma frequency is 5.17 eV along c, 4.96 along a and 2.68 along b, with a root mean square of 4.42. On their own k-mesh, these sums have 0.46 states per eV and atom at the Fermi level.", "The resistivity times λ is 13.3 × 10⁻¹⁶ Ω m² along c, 13.5 along a and 41.6 along b, with a harmonic mean of 17.3.", "The remaining notes are on the crystal's structure and ground state.", "The crystal's relaxation moved far from the starting structure."]}, "run_times": {"this_property": ["r²SCAN single point with band energies, 10 runs (12 atoms, 162 k-points): from 11 s (bands at 62 k-points) to 62 s (bands at 1,049 k-points) on 16 vCPUs (AMD EPYC), summing to 5.6 min.", "BoltzTraP2, band interpolation and Boltzmann transport, 5 runs (12 atoms, 8 bands): from 4 s (62 irreducible k-points) to 26 s (2,099 irreducible k-points) on 4 vCPUs (AMD EPYC), summing to 50 s.", "Together these used 93 vCPU-minutes."]}}